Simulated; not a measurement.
{"material": "TaN on GaSb(110)", "family": "semiconductors under one contact", "design": {"semiconductor": "GaSb", "face": "(110)", "contact": "TaN"}, "name": "TaN on GaSb(110)", "semiconductor": "GaSb", "semiconductor_face": "(110)", "contact": "TaN", "contact_structure": "rock salt", "contact_space_group": "Fm-3m", "spin": "none, so any magnetic order is left out", "terminating_element": null, "segregated_element": null, "method": "Periodic cells of alternating semiconductor and contact, each with two interfaces and its own orientation of the contact, which takes the strain. The learned potential PET-MAD chose each cell's endings and arrangement. Our DFT code then relaxed all but the semiconductor's middle in r²SCAN (PAW, 480 eV). A barrier joins r²SCAN's Fermi level to the bulk's HSE06 band edges through the electrostatic potential in that middle, with spin–orbit coupling in the valence edge. It and the interface energy are means of the cell's two interfaces. The interface energy is against the bulk semiconductor and a bulk supercell of the strained contact that is free to distort, at the chemical potentials given, which are in the middle of any range that is left free, and against the pure element for any added atoms. That supercell has the area in which the cell was searched, and is at least 8 Å thick. The interface energy with no reservoir has each cell at the potentials that favour it least, of those that the two crystals allow. A relaxation has settled once its forces are under 0.12 eV/Å and the next step promises under 0.03 eV, or once they are under 0.35 eV/Å and two steps have gained under 0.03 eV.", "check_against_measurements": {"summary": "The calculated electron barriers were compared with 84 published values, for cleanly laid metals and a few silicides on 16 semiconductors, and their difference between two semiconductors under one contact was 0.42 eV off (root mean square), or 0.38 eV without two partly finished cases. Diamond, SiC, GaN and ZnO were then set aside, as their barriers had been 0.6 to 1.2 eV off in separate checks of changing the contact, and on the other eleven it was 0.30 eV off, against 0.58 eV for predicting none, with barriers that were 0.16 eV too low on average, and nearly 0.4 eV on ZnS, ZnTe and CdTe. The difference between two contacts on one III–V crystal was worse than predicting none, and so was that between two nitrides or other such compounds on Si or Ge. On Ge, counting a later comparison, six of the seven contacts that were calculated under 0.35 eV measure 0.49 to 0.60. The ordered alloys, InAs, GaSb, AlSb, AlP, BP, BAs, BeTe, CdSe, the polar faces of CdS, compound contacts on any of these but Si and Ge, hole barriers, interface energies and the effect of changing the face are unchecked.", "properties": {"electron barrier": {"bar": "missed, with an error in a change of 0.42 eV, against a bar of 0.40 and 1.50 for predicting no change, once two partly finished cases are counted", "least_change_taken_as_resolved": "0.45 eV"}}, "failed": {"a barrier's change between two contacts on one III–V crystal": "an error in a change of 0.22 eV, against a bar of 0.40 and 0.17 for predicting no change", "a barrier's change between two nitrides or other such compounds on Si or Ge": "an error in a change of 0.36 eV, against a bar of 0.40 and 0.26 for predicting no change"}}, "notes": ["every interface is clean and at 0 K; the search lets the outer 3 to 4 Å of each crystal mix, which for a reactive metal can take up most or all of the contact, as that may be only 11 Å thick", "the search is short and can miss the lowest arrangement, and the barriers have no image lowering or band bending", "the k-mesh is shifted to leave out the zone's centre, so states at a band's very edge aren't sampled; a negative barrier means that the Fermi level lies in the band, and its size is rough", "VASP supplied the band edges' small steps from the k-mesh to the true extrema, and the spin–orbit shift"], "caution": "Some of these results are doubtful; see the notes after them.", "electron_barrier_eV": 0.5, "hole_barrier_eV": 0.04, "hse06_band_gap_eV": 0.54, "interface_energy_J_per_m2": 0.91, "interface_energy_with_no_reservoir_J_per_m2": 1.58, "values_are": "means over the cells", "cells_without_a_result": 0, "barrier_standard_error_eV": 0.14, "barrier_standard_error_is": "from these cells' scatter", "chemical_potentials_against_the_elements_eV": {"Ga": -0.23, "Sb": -0.23, "Ta": -0.96, "N": -0.96}, "cells": [{"contact_face": "(110)", "contact_strains_percent": [-1.4, -1.4], "area_angstrom2": 53.2, "formula": "Ga26N32Sb26Ta26", "electron_barrier_eV": 0.69, "hole_barrier_eV": -0.16, "interface_energy_J_per_m2": 0.69, "k_mesh": [4, 4, 1], "largest_force_eV_per_angstrom": 0.193, "relaxation_settled": true, "thickest_mixed_layer_angstrom": 0.0, "contact_atoms": 58, "contact_atoms_over_3.6_angstrom_from_the_semiconductors": 42, "structure_from_the_learned_potential": {"lattice_angstrom": [[4.336, 6.132, 0.0], [-4.336, 6.132, 0.0], [2.058, -1.585, 40.923]], "species": ["Ta", "Ta", "Ta", "Ta", "N", "N", "N", "N", "N", "N", "N", "N", "Ta", "Ta", "Ta", "Ta", "Ta", "N", "N", "N", "N", "Sb", "Ga", "Ga", "Sb", "Sb", "Sb", "Ga", "Ga", "Ga", "Ga", "Sb", "Sb", "Sb", "Sb", "Ga", "Ga", "Sb", "Sb", "Ga", "Ga", "Sb", "Sb", "Ga", "Ga", "Sb", "Sb", "Ga", "Ga", "Sb", "Sb", "Ga", "Ga", "Sb", "Sb", "Ga", "Ga", "Ga", "Ga", "Sb", "Sb", "Sb", "Sb", "Ga", "Ga", "Ga", "Ga", "Sb", "Sb", "Sb", "Ga", "Ga", "Sb", "N", "N", "N", "N", "Ta", "Ta", "Ta", "Ta", "Ta", "N", "N", "N", "N", "N", "N", "N", "N", "Ta", "Ta", "Ta", "Ta", "Ta", "Ta", "Ta", "Ta", "N", "N", "N", "N", "Ta", "Ta", "Ta", "Ta", "N", "N", "N", "N"], "cartesian_positions_angstrom": [[-2.209, 8.935, -17.128], [2.147, 8.948, -17.095], [-2.193, 5.779, -17.077], [2.15, 5.67, -17.047], [-0.038, 2.742, -16.994], [-0.014, 8.858, -17.013], [-0.034, 11.837, -16.803], [-0.034, 5.826, -16.815], [-2.158, 4.257, -15.488], [2.182, 7.35, -15.613], [2.184, 4.243, -15.456], [-2.158, 7.373, -15.56], [0.2, 7.312, -15.27], [-0.129, 1.187, -15.33], [-0.109, 4.38, -15.168], [0.177, 10.524, -15.104], [-2.167, 8.794, -14.204], [0.128, 2.746, -14.097], [-0.124, 8.874, -14.068], [0.001, 5.844, -13.923], [0.03, 11.998, -13.908], [2.178, 7.894, -12.01], [0.121, 6.282, -11.946], [4.232, 6.295, -11.94], [-2.158, 7.609, -11.65], [-0.003, 4.576, -9.84], [0.007, 10.715, -9.838], [2.167, 9.144, -9.75], [2.172, 3.109, -9.618], [-0.004, 12.235, -7.646], [0.011, 6.098, -7.65], [2.17, 7.654, -7.565], [-2.163, 7.635, -7.536], [0.0, 10.731, -5.42], [0.0, 4.599, -5.42], [-2.168, 9.198, -5.42], [-2.168, 3.066, -5.42], [-2.168, 7.665, -3.252], [2.168, 7.665, -3.252], [0.0, 0.0, -3.252], [0.0, 6.132, -3.252], [0.0, 10.731, -1.084], [0.0, 4.599, -1.084], [-2.168, 9.198, -1.084], [-2.168, 3.066, -1.084], [-2.168, 7.665, 1.084], [2.168, 7.665, 1.084], [-4.336, 6.132, 1.084], [0.0, 6.132, 1.084], [0.0, 10.731, 3.252], [0.0, 4.599, 3.252], [2.168, 3.066, 3.252], [-2.168, 3.066, 3.252], [-2.168, 7.665, 5.42], [2.168, 7.665, 5.42], [-4.336, 6.132, 5.42], [0.0, 6.132, 5.42], [-2.17, 9.212, 7.567], [2.166, 9.212, 7.584], [0.001, 4.618, 7.616], [-0.005, 10.75, 7.614], [-2.171, 7.655, 9.691], [2.163, 7.678, 9.743], [0.004, 6.123, 9.842], [-0.012, 12.258, 9.837], [2.159, 3.121, 11.781], [2.157, 9.157, 11.94], [-0.006, 10.727, 12.018], [-0.012, 4.592, 12.027], [-2.167, 7.605, 13.798], [0.107, 6.284, 14.155], [4.22, 6.29, 14.142], [2.161, 7.895, 14.198], [0.018, 11.936, 16.076], [-0.028, 5.805, 16.084], [-0.122, 8.845, 16.257], [0.13, 2.721, 16.259], [-2.17, 8.768, 16.362], [0.176, 10.477, 17.271], [-0.174, 4.354, 17.282], [0.115, 7.295, 17.562], [-0.173, 1.158, 17.527], [-2.186, 7.28, 17.59], [2.192, 4.172, 17.72], [2.153, 7.283, 17.638], [-2.158, 4.208, 17.757], [0.04, 5.606, 19.033], [0.036, 11.803, 18.998], [0.024, 8.893, 19.168], [0.005, 2.718, 19.188], [2.205, 5.755, 19.199], [-2.137, 5.886, 19.175], [2.181, 8.724, 19.267], [-2.138, 8.727, 19.285], [-0.149, 10.434, 20.705], [-0.046, 1.052, 20.616], [-0.171, 4.266, 20.75], [-0.043, 7.203, 20.579], [-2.214, 7.246, 21.002], [1.984, 4.182, 20.765], [2.12, 7.241, 20.943], [-2.341, 4.265, 20.726], [2.212, 5.629, 22.411], [2.158, 8.894, 22.409], [-2.147, 5.625, 22.468], [-2.183, 8.89, 22.456], [-0.007, 2.644, 22.152], [0.043, 5.805, 22.274], [-0.007, 8.783, 22.103], [0.04, 11.888, 22.345]]}, "structure_relaxed_in_r2scan": {"lattice_angstrom": [[4.336, 6.132, 0.0], [-4.336, 6.132, 0.0], [1.993, -1.714, 40.841]], "species": ["Ta", "Ta", "Ta", "Ta", "N", "N", "N", "N", "N", "N", "N", "N", "Ta", "Ta", "Ta", "Ta", "Ta", "N", "N", "N", "N", "Sb", "Ga", "Ga", "Sb", "Sb", "Sb", "Ga", "Ga", "Ga", "Ga", "Sb", "Sb", "Sb", "Sb", "Ga", "Ga", "Sb", "Sb", "Ga", "Ga", "Sb", "Sb", "Ga", "Ga", "Sb", "Sb", "Ga", "Ga", "Sb", "Sb", "Ga", "Ga", "Sb", "Sb", "Ga", "Ga", "Ga", "Ga", "Sb", "Sb", "Sb", "Sb", "Ga", "Ga", "Ga", "Ga", "Sb", "Sb", "Sb", "Ga", "Ga", "Sb", "N", "N", "N", "N", "Ta", "Ta", "Ta", "Ta", "Ta", "N", "N", "N", "N", "N", "N", "N", "N", "Ta", "Ta", "Ta", "Ta", "Ta", "Ta", "Ta", "Ta", "N", "N", "N", "N", "Ta", "Ta", "Ta", "Ta", "N", "N", "N", "N"], "cartesian_positions_angstrom": [[-2.166, 8.955, -17.092], [2.107, 8.944, -17.137], [-2.227, 6.007, -16.991], [2.108, 5.762, -17.006], [-0.044, 2.785, -16.901], [-0.037, 8.965, -16.893], [-0.069, 11.94, -16.758], [-0.069, 5.907, -16.759], [-2.169, 4.338, -15.563], [2.167, 7.409, -15.551], [2.174, 4.305, -15.453], [-2.159, 7.441, -15.43], [0.211, 7.332, -15.185], [-0.183, 1.228, -15.263], [-0.15, 4.409, -15.199], [0.178, 10.543, -15.128], [-2.192, 8.868, -14.119], [0.131, 2.817, -14.058], [-0.158, 8.952, -14.038], [-0.006, 5.851, -13.897], [0.02, 12.022, -13.913], [2.158, 7.874, -11.992], [0.096, 6.249, -11.918], [4.236, 6.282, -11.928], [-2.164, 7.605, -11.613], [-0.01, 4.573, -9.814], [0.004, 10.718, -9.827], [2.16, 9.154, -9.734], [2.17, 3.115, -9.581], [-0.008, 12.24, -7.634], [0.006, 6.108, -7.63], [2.167, 7.656, -7.567], [-2.168, 7.638, -7.525], [0.0, 10.731, -5.42], [0.0, 4.599, -5.42], [-2.168, 9.198, -5.42], [-2.168, 3.066, -5.42], [-2.168, 7.665, -3.252], [2.168, 7.665, -3.252], [0.0, 0.0, -3.252], [0.0, 6.132, -3.252], [0.0, 10.731, -1.084], [0.0, 4.599, -1.084], [-2.168, 9.198, -1.084], [-2.168, 3.066, -1.084], [-2.168, 7.665, 1.084], [2.168, 7.665, 1.084], [-4.336, 6.132, 1.084], [0.0, 6.132, 1.084], [0.0, 10.731, 3.252], [0.0, 4.599, 3.252], [2.168, 3.066, 3.252], [-2.168, 3.066, 3.252], [-2.168, 7.665, 5.42], [2.168, 7.665, 5.42], [-4.336, 6.132, 5.42], [0.0, 6.132, 5.42], [-2.168, 9.214, 7.547], [2.171, 9.204, 7.576], [0.002, 4.616, 7.609], [0.0, 10.744, 7.606], [-2.169, 7.652, 9.662], [2.172, 7.673, 9.733], [0.008, 6.129, 9.821], [-0.006, 12.256, 9.817], [2.163, 3.116, 11.726], [2.178, 9.186, 11.896], [-0.002, 10.71, 11.99], [0.008, 4.6, 12.003], [-2.174, 7.552, 13.717], [0.1, 6.272, 14.143], [4.233, 6.244, 14.124], [2.173, 7.863, 14.13], [0.018, 11.898, 16.056], [-0.014, 5.782, 16.054], [-0.118, 8.798, 16.205], [0.16, 2.664, 16.198], [-2.133, 8.707, 16.257], [0.201, 10.404, 17.223], [-0.146, 4.313, 17.208], [0.147, 7.23, 17.599], [-0.191, 1.119, 17.475], [-2.162, 7.264, 17.543], [2.174, 4.144, 17.606], [2.165, 7.256, 17.673], [-2.144, 4.193, 17.696], [0.038, 5.533, 18.972], [0.046, 11.81, 18.918], [0.011, 8.908, 19.054], [0.035, 2.64, 19.044], [2.204, 5.614, 19.12], [-2.131, 5.877, 19.111], [2.201, 8.777, 19.245], [-2.161, 8.74, 19.217], [-0.141, 10.452, 20.588], [-0.116, 1.04, 20.584], [-0.145, 4.168, 20.575], [-0.096, 7.213, 20.497], [-2.276, 7.222, 20.908], [2.03, 4.147, 20.799], [2.043, 7.192, 20.808], [-2.309, 4.248, 20.71], [2.182, 5.627, 22.449], [2.142, 8.853, 22.411], [-2.152, 5.58, 22.441], [-2.16, 8.821, 22.453], [-0.001, 2.675, 22.199], [0.011, 5.708, 22.124], [-0.009, 8.764, 22.064], [0.04, 11.784, 22.257]]}}, {"contact_face": "(110)", "contact_strains_percent": [-1.4, -1.4], "area_angstrom2": 79.8, "formula": "Ga41N48Sb42Ta41", "electron_barrier_eV": 0.24, "hole_barrier_eV": 0.3, "interface_energy_J_per_m2": 1.02, "k_mesh": [4, 4, 1], "largest_force_eV_per_angstrom": 0.096, "relaxation_settled": true, "thickest_mixed_layer_angstrom": 0.0, "contact_atoms": 89, "contact_atoms_over_3.6_angstrom_from_the_semiconductors": 67, "structure_from_the_learned_potential": {"lattice_angstrom": [[4.336, 6.132, 0.0], [-8.672, 6.132, 0.0], [-0.582, 2.573, 43.243]], "species": ["Ta", "Ta", "Ta", "Ta", "Ta", "Ta", "N", "N", "N", "N", "N", "N", "N", "N", "N", "N", "N", "N", "Ta", "Ta", "Ta", "Ta", "Ta", "Ta", "Ta", "N", "N", "N", "Ta", "N", "N", "N", "Ta", "Ga", "Sb", "Ga", "Sb", "Sb", "Sb", "Ga", "Sb", "Ga", "Sb", "Ga", "Sb", "Ga", "Ga", "Ga", "Sb", "Sb", "Sb", "Ga", "Sb", "Sb", "Ga", "Ga", "Sb", "Sb", "Sb", "Ga", "Ga", "Ga", "Sb", "Sb", "Sb", "Ga", "Ga", "Ga", "Sb", "Sb", "Sb", "Ga", "Ga", "Ga", "Sb", "Sb", "Sb", "Ga", "Ga", "Ga", "Sb", "Sb", "Sb", "Ga", "Ga", "Ga", "Sb", "Sb", "Sb", "Ga", "Ga", "Ga", "Sb", "Ga", "Sb", "Ga", "Ga", "Sb", "Ga", "Sb", "Ga", "Sb", "Sb", "Ga", "Ga", "Sb", "Sb", "Ga", "Ga", "Sb", "Sb", "Ga", "Ga", "Sb", "Ga", "Sb", "N", "N", "N", "N", "N", "N", "Ta", "Ta", "Ta", "Ta", "Ta", "Ta", "Ta", "N", "Ta", "N", "N", "N", "N", "N", "N", "N", "N", "N", "Ta", "Ta", "N", "Ta", "N", "Ta", "Ta", "Ta", "N", "N", "N", "N", "N", "N", "Ta", "Ta", "Ta", "Ta", "Ta", "Ta", "N", "N", "N", "N", "N", "N", "Ta", "Ta", "Ta", "Ta", "Ta", "Ta"], "cartesian_positions_angstrom": [[-6.252, 7.242, -19.217], [-1.775, 4.23, -19.297], [-0.5, 9.294, -19.205], [4.074, 6.326, -19.214], [0.907, 5.178, -19.14], [-3.151, 8.351, -19.159], [-5.306, 5.281, -19.28], [1.9, 3.226, -19.225], [-2.607, 6.243, -19.112], [-4.08, 10.34, -19.067], [0.435, 7.323, -19.206], [-1.146, 2.172, -19.015], [2.484, 5.774, -17.761], [-1.894, 8.798, -17.503], [-7.672, 6.804, -17.537], [-4.732, 7.809, -17.717], [-3.262, 3.652, -17.756], [-0.443, 4.718, -17.487], [0.368, 2.76, -17.564], [-3.959, 5.736, -17.474], [-2.565, 10.868, -17.594], [-5.436, 10.03, -17.404], [-1.061, 6.772, -17.519], [1.872, 7.686, -17.347], [-6.1, 7.178, -16.384], [-2.496, 6.09, -16.245], [0.305, 7.422, -16.257], [-1.155, 2.354, -16.169], [-4.78, 3.331, -16.237], [-4.062, 10.522, -16.17], [1.946, 3.016, -16.099], [-5.495, 5.288, -16.026], [-1.655, 4.283, -15.788], [2.181, 3.341, -14.119], [-4.03, 10.451, -14.084], [-1.825, 8.848, -14.03], [0.107, 4.827, -13.832], [-3.527, 3.9, -13.6], [-6.42, 7.593, -12.178], [-0.038, 0.133, -12.189], [-2.252, 1.746, -12.0], [-4.254, 5.954, -11.933], [-2.172, 7.582, -11.781], [0.056, 6.231, -11.668], [-4.372, 10.825, -9.909], [-6.442, 9.132, -9.893], [-2.157, 3.095, -9.721], [-2.219, 9.253, -9.722], [0.062, 4.546, -9.678], [-4.352, 4.59, -9.675], [-6.497, 7.68, -7.639], [-4.33, 12.256, -7.624], [2.181, 7.664, -7.584], [-2.175, 7.671, -7.586], [0.018, 6.138, -7.566], [-4.345, 6.157, -7.55], [-4.336, 4.599, -5.42], [-4.336, 10.731, -5.42], [0.0, 4.599, -5.42], [-2.168, 9.198, -5.42], [-6.504, 9.198, -5.42], [-2.168, 3.066, -5.42], [-2.168, 7.665, -3.252], [-6.504, 7.665, -3.252], [-2.168, 1.533, -3.252], [-4.336, 6.132, -3.252], [-4.336, 12.264, -3.252], [0.0, 6.132, -3.252], [-4.336, 4.599, -1.084], [-4.336, 10.731, -1.084], [0.0, 4.599, -1.084], [-2.168, 9.198, -1.084], [-6.504, 9.198, -1.084], [-2.168, 3.066, -1.084], [-2.168, 7.665, 1.084], [-6.504, 7.665, 1.084], [-2.168, 1.533, 1.084], [-4.336, 6.132, 1.084], [4.336, 6.132, 1.084], [0.0, 6.132, 1.084], [-4.336, 4.599, 3.252], [-4.336, 10.731, 3.252], [0.0, 4.599, 3.252], [-2.168, 9.198, 3.252], [-6.504, 9.198, 3.252], [-2.168, 3.066, 3.252], [-2.168, 7.665, 5.42], [-6.504, 7.665, 5.42], [-2.168, 1.533, 5.42], [-4.336, 6.132, 5.42], [4.336, 6.132, 5.42], [0.0, 6.132, 5.42], [-0.001, 4.58, 7.572], [-2.16, 9.239, 7.546], [-4.36, 10.731, 7.603], [-2.184, 3.06, 7.609], [-6.508, 9.173, 7.594], [-4.322, 4.632, 7.631], [-0.009, 6.123, 9.719], [-2.14, 7.715, 9.691], [4.266, 6.131, 9.784], [-6.521, 7.587, 9.731], [2.13, 7.688, 9.828], [-4.282, 6.144, 9.848], [-2.108, 9.426, 11.685], [0.026, 4.551, 11.86], [-4.438, 10.65, 11.924], [-6.556, 9.043, 11.916], [-2.154, 3.065, 12.056], [-4.244, 4.714, 12.118], [-2.086, 8.045, 13.835], [-0.369, -0.463, 14.316], [-0.27, 6.086, 13.959], [2.024, 7.532, 14.312], [-4.15, 6.468, 14.292], [-6.673, 7.332, 13.991], [-5.116, 10.522, 15.904], [-3.821, 6.226, 16.208], [0.531, 3.399, 16.266], [-2.272, 2.118, 16.279], [-2.314, 11.142, 16.348], [-0.815, 7.255, 16.406], [-1.603, 9.195, 16.453], [-0.08, 5.348, 16.54], [2.342, 2.858, 16.172], [-3.962, 11.021, 17.427], [-2.501, 6.685, 17.48], [-0.89, 2.586, 17.521], [-5.284, 5.705, 17.645], [-4.43, 3.782, 17.586], [0.599, 7.921, 17.813], [1.287, 5.867, 17.833], [-3.006, 8.838, 17.845], [-0.127, 0.667, 17.846], [-1.52, 4.739, 17.85], [-5.92, 7.811, 17.71], [-5.187, 10.394, 19.089], [0.518, 3.202, 19.404], [-3.717, 6.33, 19.186], [-6.782, 5.24, 19.284], [-3.131, 4.205, 19.245], [2.668, 6.208, 19.338], [-2.158, 2.223, 19.228], [-4.54, 8.378, 19.312], [-0.93, 7.273, 19.397], [-7.25, 7.39, 19.288], [-1.448, 9.407, 19.329], [-0.02, 5.262, 19.419], [-1.595, 4.781, 20.835], [-5.99, 7.822, 21.044], [-4.483, 3.758, 21.078], [1.253, 5.782, 21.107], [-0.078, 0.711, 20.822], [-2.939, 8.917, 20.799], [2.105, 3.771, 20.742], [-2.456, 6.798, 20.918], [-0.978, 2.674, 20.944], [-3.913, 10.867, 20.852], [-5.184, 5.814, 20.712], [0.658, 7.873, 20.773], [-2.464, 2.176, 22.607], [-6.693, 5.264, 22.278], [-0.86, 7.336, 22.279], [0.589, 3.243, 22.287], [-5.289, 10.367, 22.56], [-3.953, 6.232, 22.501], [-7.493, 7.275, 22.607], [-2.939, 4.295, 22.498], [2.81, 6.346, 22.44], [-4.398, 8.366, 22.382], [-1.71, 9.328, 22.586], [-0.271, 5.256, 22.615]]}, "structure_relaxed_in_r2scan": {"lattice_angstrom": [[4.336, 6.132, 0.0], [-8.672, 6.132, 0.0], [-0.745, 2.499, 43.142]], "species": ["Ta", "Ta", "Ta", "Ta", "Ta", "Ta", "N", "N", "N", "N", "N", "N", "N", "N", "N", "N", "N", "N", "Ta", "Ta", "Ta", "Ta", "Ta", "Ta", "Ta", "N", "N", "N", "Ta", "N", "N", "N", "Ta", "Ga", "Sb", "Ga", "Sb", "Sb", "Sb", "Ga", "Sb", "Ga", "Sb", "Ga", "Sb", "Ga", "Ga", "Ga", "Sb", "Sb", "Sb", "Ga", "Sb", "Sb", "Ga", "Ga", "Sb", "Sb", "Sb", "Ga", "Ga", "Ga", "Sb", "Sb", "Sb", "Ga", "Ga", "Ga", "Sb", "Sb", "Sb", "Ga", "Ga", "Ga", "Sb", "Sb", "Sb", "Ga", "Ga", "Ga", "Sb", "Sb", "Sb", "Ga", "Ga", "Ga", "Sb", "Sb", "Sb", "Ga", "Ga", "Ga", "Sb", "Ga", "Sb", "Ga", "Ga", "Sb", "Ga", "Sb", "Ga", "Sb", "Sb", "Ga", "Ga", "Sb", "Sb", "Ga", "Ga", "Sb", "Sb", "Ga", "Ga", "Sb", "Ga", "Sb", "N", "N", "N", "N", "N", "N", "Ta", "Ta", "Ta", "Ta", "Ta", "Ta", "Ta", "N", "Ta", "N", "N", "N", "N", "N", "N", "N", "N", "N", "Ta", "Ta", "N", "Ta", "N", "Ta", "Ta", "Ta", "N", "N", "N", "N", "N", "N", "Ta", "Ta", "Ta", "Ta", "Ta", "Ta", "N", "N", "N", "N", "N", "N", "Ta", "Ta", "Ta", "Ta", "Ta", "Ta"], "cartesian_positions_angstrom": [[-6.156, 7.24, -19.179], [-1.632, 4.252, -19.048], [-0.414, 9.292, -19.122], [4.187, 6.338, -19.128], [0.956, 5.192, -19.026], [-3.002, 8.365, -19.101], [-5.256, 5.272, -19.19], [1.928, 3.2, -19.154], [-2.55, 6.248, -18.991], [-4.0, 10.315, -19.039], [0.522, 7.339, -19.102], [-1.107, 2.158, -18.92], [2.596, 5.755, -17.676], [-1.802, 8.771, -17.455], [-7.584, 6.822, -17.523], [-4.666, 7.824, -17.669], [-3.157, 3.692, -17.595], [-0.245, 4.787, -17.314], [0.372, 2.794, -17.499], [-3.934, 5.761, -17.39], [-2.516, 10.839, -17.508], [-5.362, 10.002, -17.389], [-1.017, 6.736, -17.452], [1.917, 7.603, -17.259], [-6.047, 7.156, -16.318], [-2.486, 6.14, -16.147], [0.353, 7.462, -16.166], [-1.095, 2.306, -16.108], [-4.768, 3.332, -16.12], [-3.982, 10.488, -16.132], [2.008, 3.021, -16.081], [-5.461, 5.26, -15.918], [-1.628, 4.276, -15.892], [2.156, 3.398, -14.124], [-4.038, 10.43, -14.025], [-1.874, 8.769, -14.028], [0.106, 4.893, -13.869], [-3.418, 3.864, -13.585], [-6.388, 7.579, -12.209], [-0.027, 0.171, -12.22], [-2.287, 1.73, -11.958], [-4.236, 5.91, -11.928], [-2.18, 7.574, -11.743], [0.017, 6.184, -11.652], [-4.378, 10.842, -9.944], [-6.422, 9.108, -9.913], [-2.157, 3.091, -9.694], [-2.238, 9.26, -9.714], [0.076, 4.522, -9.654], [-4.357, 4.581, -9.662], [-6.5, 7.68, -7.637], [-4.333, 12.243, -7.639], [2.184, 7.658, -7.569], [-2.176, 7.672, -7.579], [0.019, 6.133, -7.56], [-4.348, 6.156, -7.549], [-4.336, 4.599, -5.42], [-4.336, 10.731, -5.42], [0.0, 4.599, -5.42], [-2.168, 9.198, -5.42], [-6.504, 9.198, -5.42], [-2.168, 3.066, -5.42], [-2.168, 7.665, -3.252], [-6.504, 7.665, -3.252], [-2.168, 1.533, -3.252], [-4.336, 6.132, -3.252], [-4.336, 12.264, -3.252], [0.0, 6.132, -3.252], [-4.336, 4.599, -1.084], [-4.336, 10.731, -1.084], [0.0, 4.599, -1.084], [-2.168, 9.198, -1.084], [-6.504, 9.198, -1.084], [-2.168, 3.066, -1.084], [-2.168, 7.665, 1.084], [-6.504, 7.665, 1.084], [-2.168, 1.533, 1.084], [-4.336, 6.132, 1.084], [4.336, 6.132, 1.084], [0.0, 6.132, 1.084], [-4.336, 4.599, 3.252], [-4.336, 10.731, 3.252], [0.0, 4.599, 3.252], [-2.168, 9.198, 3.252], [-6.504, 9.198, 3.252], [-2.168, 3.066, 3.252], [-2.168, 7.665, 5.42], [-6.504, 7.665, 5.42], [-2.168, 1.533, 5.42], [-4.336, 6.132, 5.42], [4.336, 6.132, 5.42], [0.0, 6.132, 5.42], [0.006, 4.578, 7.554], [-2.158, 9.241, 7.533], [-4.356, 10.736, 7.609], [-2.178, 3.059, 7.612], [-6.502, 9.166, 7.601], [-4.317, 4.632, 7.625], [0.002, 6.13, 9.68], [-2.128, 7.724, 9.666], [4.259, 6.141, 9.792], [-6.505, 7.576, 9.74], [2.134, 7.702, 9.838], [-4.258, 6.137, 9.848], [-2.112, 9.413, 11.67], [0.059, 4.566, 11.797], [-4.427, 10.651, 11.916], [-6.547, 9.047, 11.907], [-2.128, 3.091, 12.067], [-4.242, 4.71, 12.116], [-2.071, 7.97, 13.764], [-0.315, -0.474, 14.327], [-0.203, 6.047, 13.921], [2.061, 7.501, 14.262], [-4.178, 6.479, 14.273], [-6.672, 7.371, 14.018], [-5.156, 10.502, 15.853], [-3.866, 6.188, 16.189], [0.454, 3.3, 16.241], [-2.339, 2.093, 16.251], [-2.395, 11.11, 16.294], [-0.91, 7.21, 16.326], [-1.678, 9.138, 16.375], [-0.186, 5.291, 16.464], [2.29, 2.862, 16.23], [-4.061, 10.997, 17.406], [-2.548, 6.61, 17.466], [-0.967, 2.553, 17.496], [-5.345, 5.592, 17.579], [-4.463, 3.74, 17.458], [0.475, 7.877, 17.739], [1.198, 5.8, 17.73], [-3.058, 8.768, 17.774], [-0.212, 0.634, 17.81], [-1.607, 4.66, 17.817], [-6.021, 7.735, 17.71], [-5.274, 10.336, 18.982], [0.433, 3.136, 19.356], [-3.852, 6.268, 19.094], [-6.775, 5.219, 19.236], [-3.227, 4.167, 19.16], [2.533, 6.124, 19.231], [-2.288, 2.156, 19.209], [-4.576, 8.336, 19.268], [-0.968, 7.207, 19.335], [-7.338, 7.359, 19.298], [-1.485, 9.368, 19.236], [-0.076, 5.195, 19.349], [-1.729, 4.69, 20.743], [-6.035, 7.776, 21.003], [-4.559, 3.684, 21.003], [1.159, 5.689, 21.051], [-0.196, 0.586, 20.724], [-2.992, 8.837, 20.749], [2.083, 3.731, 20.686], [-2.598, 6.738, 20.816], [-1.056, 2.587, 20.94], [-3.965, 10.745, 20.751], [-5.178, 5.783, 20.751], [0.61, 7.802, 20.824], [-2.54, 2.131, 22.647], [-6.786, 5.238, 22.256], [-0.992, 7.223, 22.296], [0.548, 3.196, 22.224], [-5.307, 10.326, 22.498], [-3.895, 6.202, 22.55], [-7.611, 7.236, 22.512], [-3.011, 4.236, 22.465], [2.712, 6.316, 22.35], [-4.423, 8.289, 22.395], [-1.813, 9.277, 22.556], [-0.412, 5.12, 22.535]]}}, {"contact_face": "(100)", "contact_strains_percent": [4.6, -1.4], "area_angstrom2": 79.8, "formula": "Ga41N56Sb39Ta52", "electron_barrier_eV": 0.57, "hole_barrier_eV": -0.03, "interface_energy_J_per_m2": 1.02, "rough_electron_barriers_at_the_semiconductors_upper_and_lower_faces_from_the_field_in_its_middle_eV": [0.46, 0.67], "k_mesh": [4, 2, 1], "largest_force_eV_per_angstrom": 0.154, "relaxation_settled": true, "thickest_mixed_layer_angstrom": 0.0, "contact_atoms": 108, "contact_atoms_over_3.6_angstrom_from_the_semiconductors": 80, "structure_from_the_learned_potential": {"lattice_angstrom": [[0.0, 6.132, 0.0], [-13.008, 0.0, 0.0], [5.912, -0.026, 44.791]], "species": ["N", "N", "N", "N", "N", "N", "Ta", "N", "Ta", "Ta", "Ta", "Ta", "Ta", "Ta", "N", "Ta", "Ta", "N", "Ta", "N", "N", "Ta", "Ta", "N", "N", "N", "N", "Ta", "N", "Ta", "Ga", "Ga", "Sb", "Sb", "Sb", "Ga", "Sb", "Ga", "Ga", "Ga", "Sb", "Sb", "Ga", "Sb", "Sb", "Sb", "Ga", "Ga", "Ga", "Sb", "Ga", "Ga", "Sb", "Sb", "Sb", "Sb", "Sb", "Ga", "Ga", "Ga", "Sb", "Sb", "Sb", "Ga", "Ga", "Ga", "Sb", "Sb", "Sb", "Ga", "Ga", "Ga", "Sb", "Sb", "Sb", "Ga", "Ga", "Ga", "Sb", "Sb", "Sb", "Ga", "Ga", "Ga", "Sb", "Sb", "Sb", "Ga", "Ga", "Ga", "Sb", "Sb", "Ga", "Ga", "Sb", "Ga", "Ga", "Ga", "Sb", "Sb", "Sb", "Ga", "Sb", "Sb", "Ga", "Sb", "Ga", "Ga", "Ga", "Ga", "N", "N", "Ta", "N", "N", "N", "N", "Ta", "Ta", "Ta", "N", "Ta", "N", "Ta", "Ta", "Ta", "N", "Ta", "Ta", "Ta", "N", "Ta", "Ta", "Ta", "N", "N", "N", "N", "N", "N", "Ta", "Ta", "Ta", "Ta", "Ta", "Ta", "Ta", "Ta", "N", "N", "N", "N", "N", "N", "N", "N", "Ta", "Ta", "Ta", "Ta", "Ta", "Ta", "Ta", "Ta", "N", "N", "N", "N", "N", "N", "N", "N", "Ta", "Ta", "Ta", "Ta", "Ta", "Ta", "Ta", "Ta", "N", "N", "N", "N", "N", "N", "N", "N"], "cartesian_positions_angstrom": [[-1.319, 5.304, -19.047], [-7.705, 5.334, -19.088], [-7.848, 2.432, -19.114], [-11.055, 2.287, -19.095], [-1.18, 2.374, -19.066], [-4.492, 5.389, -19.034], [-9.558, 4.017, -19.143], [-4.49, 2.226, -19.048], [-12.517, 3.959, -19.107], [-6.179, 0.872, -19.025], [-2.865, 0.813, -19.063], [-9.386, 0.744, -19.058], [-5.995, 3.74, -19.067], [-2.92, 3.682, -19.014], [-11.059, 5.545, -19.061], [-12.761, 0.708, -19.04], [-7.553, 2.342, -17.079], [-2.562, 3.883, -17.049], [-8.012, 5.472, -16.984], [0.024, 0.812, -17.005], [-9.311, 3.85, -17.016], [-10.724, 2.501, -16.973], [-4.797, 5.494, -16.926], [-12.541, 3.683, -16.996], [-6.245, 3.956, -16.938], [-2.981, 0.58, -16.901], [-9.306, 0.969, -16.875], [-1.641, 1.974, -16.814], [-6.237, 0.737, -16.797], [-0.87, 5.058, -16.827], [-10.933, 3.064, -14.269], [-2.09, 2.816, -14.228], [-4.22, 4.573, -14.194], [-8.662, 4.707, -14.176], [-0.111, 4.661, -14.063], [-6.482, 3.392, -13.612], [-10.857, 1.591, -12.012], [-4.258, 6.099, -11.978], [-8.709, 0.034, -11.944], [-0.022, 0.048, -11.929], [-2.169, 1.569, -11.895], [-6.469, 1.463, -11.866], [-10.84, 3.058, -9.802], [-8.672, 4.602, -9.779], [-4.332, 4.604, -9.765], [-12.991, 4.617, -9.768], [-2.157, 3.092, -9.74], [-6.494, 3.066, -9.734], [-8.679, 6.122, -7.601], [-10.835, 1.542, -7.604], [-4.332, 6.135, -7.595], [-12.995, 6.129, -7.593], [-2.159, 1.534, -7.584], [-6.508, 1.526, -7.576], [0.0, 4.599, -5.42], [-8.672, 4.599, -5.42], [-4.336, 4.599, -5.42], [-10.84, 3.066, -5.42], [-6.504, 3.066, -5.42], [-2.168, 3.066, -5.42], [-10.84, 1.533, -3.252], [-6.504, 1.533, -3.252], [-2.168, 1.533, -3.252], [-8.672, 0.0, -3.252], [-4.336, 0.0, -3.252], [0.0, 0.0, -3.252], [-8.672, 4.599, -1.084], [-4.336, 4.599, -1.084], [0.0, 4.599, -1.084], [-6.504, 3.066, -1.084], [-2.168, 3.066, -1.084], [-10.84, 3.066, -1.084], [-6.504, 1.533, 1.084], [-2.168, 1.533, 1.084], [-10.84, 1.533, 1.084], [-4.336, 0.0, 1.084], [0.0, 0.0, 1.084], [-8.672, 0.0, 1.084], [-4.336, 4.599, 3.252], [0.0, 4.599, 3.252], [-8.672, 4.599, 3.252], [-2.168, 3.066, 3.252], [-10.84, 3.066, 3.252], [-6.504, 3.066, 3.252], [-2.168, 1.533, 5.42], [-10.84, 1.533, 5.42], [-6.504, 1.533, 5.42], [0.0, 0.0, 5.42], [-8.672, 0.0, 5.42], [-4.336, 0.0, 5.42], [-4.36, 4.564, 7.538], [-12.982, 4.6, 7.567], [-2.154, 3.1, 7.563], [-6.546, 3.047, 7.617], [-8.675, 4.618, 7.626], [-10.81, 3.032, 7.645], [-4.374, 0.036, 9.618], [-0.033, 0.101, 9.663], [-2.215, 1.594, 9.724], [-6.521, 1.548, 9.818], [-10.81, 1.513, 9.855], [-8.646, 6.053, 9.887], [-13.005, 4.466, 11.614], [-4.324, 4.729, 11.869], [-2.213, 2.982, 12.07], [-8.658, 4.524, 12.097], [-6.38, 2.859, 12.185], [-10.885, 2.881, 12.182], [-3.918, 1.091, 12.807], [-0.226, 5.349, 14.008], [-6.828, 0.639, 14.769], [-9.901, 0.87, 14.78], [-5.406, 2.205, 14.825], [-3.616, 0.676, 14.86], [-3.639, 3.676, 14.85], [-0.329, 0.884, 14.896], [-6.768, 3.884, 14.939], [-11.314, 2.38, 14.891], [-8.499, 5.486, 14.887], [-2.161, 2.207, 14.887], [-9.9, 3.816, 14.956], [-5.008, 5.188, 14.898], [-0.228, 3.645, 14.951], [-8.248, 2.299, 14.992], [-0.366, 0.657, 16.92], [-0.178, 3.911, 16.935], [-11.693, 5.466, 16.991], [-3.396, 0.626, 16.975], [-6.867, 0.841, 16.997], [-9.997, 0.718, 16.989], [-1.871, 5.24, 16.989], [-3.574, 3.855, 16.99], [-10.187, 3.943, 17.066], [-6.644, 3.721, 17.074], [-11.664, 2.245, 17.009], [-1.911, 2.323, 17.014], [-5.042, 2.159, 16.982], [-5.241, 5.427, 17.011], [-8.498, 2.422, 17.039], [-8.324, 5.284, 17.037], [-5.118, 5.188, 19.172], [-1.881, 5.486, 19.212], [-11.664, 5.221, 19.221], [-8.414, 5.529, 19.196], [-5.145, 2.432, 19.164], [-1.887, 2.108, 19.193], [-11.642, 2.461, 19.176], [-8.394, 2.145, 19.178], [-6.953, 3.858, 19.232], [-3.329, 3.795, 19.202], [-0.434, 3.797, 19.2], [-9.846, 3.84, 19.237], [-6.589, 0.731, 19.19], [-3.691, 0.75, 19.162], [-0.096, 0.777, 19.196], [-10.209, 0.777, 19.2], [-3.614, 3.915, 21.351], [-0.156, 3.728, 21.366], [-10.128, 3.894, 21.401], [-6.667, 3.746, 21.373], [-3.407, 0.666, 21.332], [-0.368, 0.832, 21.366], [-9.917, 0.674, 21.362], [-6.881, 0.844, 21.358], [-5.025, 2.185, 21.338], [-2.009, 2.4, 21.367], [-11.534, 2.164, 21.334], [-8.506, 2.409, 21.36], [-5.261, 5.477, 21.319], [-1.765, 5.236, 21.404], [-11.761, 5.467, 21.4], [-8.289, 5.245, 21.363], [-1.856, 2.144, 23.532], [-11.638, 2.412, 23.511], [-8.421, 2.111, 23.538], [-5.132, 2.476, 23.507], [-1.898, 5.527, 23.56], [-11.638, 5.161, 23.537], [-8.359, 5.512, 23.547], [-5.145, 5.25, 23.506], [-3.684, 0.808, 23.498], [-0.079, 0.72, 23.55], [-10.201, 0.707, 23.513], [-6.582, 0.818, 23.511], [-3.327, 3.828, 23.503], [-0.438, 3.838, 23.548], [-9.843, 3.83, 23.578], [-6.945, 3.809, 23.522]]}, "structure_relaxed_in_r2scan": {"lattice_angstrom": [[0.0, 6.132, 0.0], [-13.008, 0.0, 0.0], [6.063, 0.016, 44.761]], "species": ["N", "N", "N", "N", "N", "N", "Ta", "N", "Ta", "Ta", "Ta", "Ta", "Ta", "Ta", "N", "Ta", "Ta", "N", "Ta", "N", "N", "Ta", "Ta", "N", "N", "N", "N", "Ta", "N", "Ta", "Ga", "Ga", "Sb", "Sb", "Sb", "Ga", "Sb", "Ga", "Ga", "Ga", "Sb", "Sb", "Ga", "Sb", "Sb", "Sb", "Ga", "Ga", "Ga", "Sb", "Ga", "Ga", "Sb", "Sb", "Sb", "Sb", "Sb", "Ga", "Ga", "Ga", "Sb", "Sb", "Sb", "Ga", "Ga", "Ga", "Sb", "Sb", "Sb", "Ga", "Ga", "Ga", "Sb", "Sb", "Sb", "Ga", "Ga", "Ga", "Sb", "Sb", "Sb", "Ga", "Ga", "Ga", "Sb", "Sb", "Sb", "Ga", "Ga", "Ga", "Sb", "Sb", "Ga", "Ga", "Sb", "Ga", "Ga", "Ga", "Sb", "Sb", "Sb", "Ga", "Sb", "Sb", "Ga", "Sb", "Ga", "Ga", "Ga", "Ga", "N", "N", "Ta", "N", "N", "N", "N", "Ta", "Ta", "Ta", "N", "Ta", "N", "Ta", "Ta", "Ta", "N", "Ta", "Ta", "Ta", "N", "Ta", "Ta", "Ta", "N", "N", "N", "N", "N", "N", "Ta", "Ta", "Ta", "Ta", "Ta", "Ta", "Ta", "Ta", "N", "N", "N", "N", "N", "N", "N", "N", "Ta", "Ta", "Ta", "Ta", "Ta", "Ta", "Ta", "Ta", "N", "N", "N", "N", "N", "N", "N", "N", "Ta", "Ta", "Ta", "Ta", "Ta", "Ta", "Ta", "Ta", "N", "N", "N", "N", "N", "N", "N", "N"], "cartesian_positions_angstrom": [[-1.365, 5.317, -19.033], [-7.701, 5.414, -19.069], [-7.916, 2.387, -19.098], [-11.06, 2.324, -19.103], [-1.192, 2.399, -19.047], [-4.53, 5.372, -19.011], [-9.52, 4.039, -19.065], [-4.474, 2.268, -19.028], [-12.569, 4.001, -19.145], [-6.132, 0.971, -18.979], [-2.849, 0.793, -19.008], [-9.497, 0.657, -19.026], [-6.105, 3.712, -19.017], [-2.906, 3.675, -19.004], [-11.123, 5.529, -19.031], [-12.867, 0.758, -19.097], [-7.503, 2.317, -17.037], [-2.55, 3.92, -17.026], [-8.154, 5.377, -16.936], [0.04, 0.82, -16.98], [-9.343, 3.761, -16.941], [-10.815, 2.428, -16.973], [-4.756, 5.556, -16.894], [-12.588, 3.678, -16.998], [-6.338, 4.031, -16.924], [-2.996, 0.599, -16.835], [-9.293, 0.971, -16.863], [-1.633, 2.017, -16.851], [-6.249, 0.735, -16.783], [-0.853, 5.098, -16.743], [-10.947, 3.073, -14.287], [-2.082, 2.81, -14.257], [-4.223, 4.561, -14.176], [-8.681, 4.678, -14.116], [-0.112, 4.676, -14.042], [-6.468, 3.417, -13.567], [-10.866, 1.594, -12.024], [-4.268, 6.102, -11.97], [-8.706, 0.046, -11.906], [-0.035, 0.065, -11.903], [-2.179, 1.581, -11.906], [-6.473, 1.475, -11.848], [-10.844, 3.047, -9.798], [-8.686, 4.601, -9.767], [-4.334, 4.616, -9.761], [-12.998, 4.608, -9.774], [-2.172, 3.092, -9.741], [-6.497, 3.087, -9.713], [-8.685, 6.129, -7.592], [-10.844, 1.538, -7.601], [-4.332, 6.144, -7.589], [-13.002, 6.123, -7.597], [-2.16, 1.536, -7.588], [-6.51, 1.527, -7.57], [0.0, 4.599, -5.42], [-8.672, 4.599, -5.42], [-4.336, 4.599, -5.42], [-10.84, 3.066, -5.42], [-6.504, 3.066, -5.42], [-2.168, 3.066, -5.42], [-10.84, 1.533, -3.252], [-6.504, 1.533, -3.252], [-2.168, 1.533, -3.252], [-8.672, 0.0, -3.252], [-4.336, 0.0, -3.252], [0.0, 0.0, -3.252], [-8.672, 4.599, -1.084], [-4.336, 4.599, -1.084], [0.0, 4.599, -1.084], [-6.504, 3.066, -1.084], [-2.168, 3.066, -1.084], [-10.84, 3.066, -1.084], [-6.504, 1.533, 1.084], [-2.168, 1.533, 1.084], [-10.84, 1.533, 1.084], [-4.336, 0.0, 1.084], [0.0, 0.0, 1.084], [-8.672, 0.0, 1.084], [-4.336, 4.599, 3.252], [0.0, 4.599, 3.252], [-8.672, 4.599, 3.252], [-2.168, 3.066, 3.252], [-10.84, 3.066, 3.252], [-6.504, 3.066, 3.252], [-2.168, 1.533, 5.42], [-10.84, 1.533, 5.42], [-6.504, 1.533, 5.42], [0.0, 0.0, 5.42], [-8.672, 0.0, 5.42], [-4.336, 0.0, 5.42], [-4.357, 4.565, 7.537], [-12.969, 4.597, 7.57], [-2.149, 3.115, 7.542], [-6.543, 3.051, 7.601], [-8.674, 4.609, 7.619], [-10.801, 3.008, 7.656], [-4.366, 0.048, 9.598], [-0.031, 0.109, 9.647], [-2.214, 1.611, 9.703], [-6.515, 1.561, 9.817], [-10.784, 1.494, 9.885], [-8.618, 6.021, 9.88], [-12.96, 4.485, 11.616], [-4.29, 4.776, 11.884], [-2.201, 3.044, 12.019], [-8.64, 4.508, 12.126], [-6.34, 2.881, 12.167], [-10.866, 2.853, 12.21], [-3.841, 1.145, 12.818], [-0.17, 5.423, 13.994], [-6.814, 0.653, 14.744], [-9.87, 0.878, 14.736], [-5.4, 2.212, 14.883], [-3.624, 0.753, 14.847], [-3.612, 3.74, 14.89], [-0.253, 0.954, 14.904], [-6.688, 3.946, 14.956], [-11.279, 2.321, 14.88], [-8.476, 5.535, 14.889], [-2.071, 2.305, 14.928], [-9.847, 3.808, 14.963], [-4.998, 5.208, 14.947], [-0.212, 3.747, 14.982], [-8.17, 2.375, 14.922], [-0.397, 0.784, 16.961], [-0.031, 3.945, 16.929], [-11.686, 5.523, 16.998], [-3.298, 0.823, 16.911], [-6.725, 0.923, 16.994], [-10.046, 0.717, 16.957], [-1.776, 5.352, 17.023], [-3.306, 3.928, 17.009], [-10.118, 3.985, 17.03], [-6.663, 3.679, 17.101], [-11.646, 2.301, 17.042], [-1.718, 2.456, 17.104], [-4.923, 2.303, 17.03], [-5.07, 5.399, 17.025], [-8.482, 2.388, 16.996], [-8.283, 5.366, 17.052], [-5.074, 5.19, 19.185], [-1.82, 5.529, 19.289], [-11.544, 5.293, 19.267], [-8.309, 5.629, 19.225], [-5.07, 2.475, 19.22], [-1.769, 2.144, 19.268], [-11.546, 2.576, 19.203], [-8.294, 2.174, 19.197], [-6.897, 3.92, 19.198], [-3.285, 3.833, 19.211], [-0.324, 3.899, 19.211], [-9.746, 3.868, 19.2], [-6.488, 0.76, 19.179], [-3.582, 0.816, 19.128], [-0.018, 0.806, 19.231], [-10.096, 0.851, 19.16], [-3.404, 4.098, 21.381], [-0.152, 3.688, 21.397], [-9.927, 4.017, 21.377], [-6.636, 3.73, 21.304], [-3.374, 0.677, 21.312], [-0.18, 0.985, 21.419], [-9.91, 0.596, 21.341], [-6.673, 1.006, 21.348], [-4.844, 2.329, 21.387], [-1.988, 2.413, 21.374], [-11.359, 2.272, 21.325], [-8.456, 2.387, 21.362], [-5.192, 5.474, 21.294], [-1.586, 5.369, 21.454], [-11.748, 5.456, 21.421], [-8.108, 5.377, 21.354], [-1.73, 2.195, 23.492], [-11.491, 2.491, 23.475], [-8.304, 2.166, 23.553], [-5.036, 2.603, 23.538], [-1.773, 5.642, 23.586], [-11.503, 5.17, 23.545], [-8.189, 5.577, 23.527], [-5.044, 5.317, 23.467], [-3.537, 0.876, 23.52], [0.049, 0.762, 23.592], [-10.03, 0.772, 23.52], [-6.441, 0.892, 23.468], [-3.231, 3.893, 23.541], [-0.291, 3.928, 23.566], [-9.7, 3.89, 23.561], [-6.831, 3.857, 23.451]]}}], "notes_on_the_results": {"notes": ["at this strain the contact's ideal crystal is unstable, and distorts in the cell as it does in the bulk; the interface energy is rough, since a thin film needn't distort just as that bulk does, and each 0.03 eV an atom between them is worth about 0.3 J/m², or 31% of the interface energy", "at hole barriers under −0.07 eV the Fermi level is inside r²SCAN's own valence band, whose holes may hold the barrier up", "the search could add or remove atoms at the chemical potentials given, as if from a reservoir, and the interface energy includes what that gained; had the two crystals been their only source, with pure elements left over, the same cells would give 1.58 J/m², or less if those elements reacted in turn", "the calculated gap is 0.2 to 0.4 eV narrower than the measured one"]}, "run_times": ["structure search with the learned potential PET-MAD, 3 runs (110 to 188 atoms): 558 to 774 s each on 16 vCPUs (AMD EPYC).", "r²SCAN relaxation in our DFT code, 3 runs (110 to 188 atoms): 782 to 2,562 s each on 16 vCPUs (AMD EPYC, Intel Xeon).", "r²SCAN single point in our DFT code (110 atoms): 488 s on 16 vCPUs (AMD EPYC).", "r²SCAN single point in our DFT code, 2 runs (172 to 188 atoms): 93 to 182 s each on 60 vCPUs (AMD EPYC).", "r²SCAN single points of the bulk references in our DFT code (2 atoms): 4 s on 16 vCPUs (AMD EPYC).", "relaxation of the strained bulk contact with the learned potential PET-MAD, 3 runs (2 atoms): 13 to 14 s each on 4 vCPUs (AMD EPYC).", "relaxations of a shaken bulk supercell with the learned potential PET-MAD, 3 runs (48 to 72 atoms): 39 to 48 s each on 16 vCPUs (AMD EPYC).", "r²SCAN relaxation of a bulk supercell of the contact in our DFT code, 3 runs (48 to 72 atoms): 128 to 530 s each on 16 vCPUs (Intel Xeon).", "r²SCAN single point of a bulk supercell of the contact in our DFT code, 6 runs (48 to 72 atoms): 42 to 426 s each on 16 vCPUs (Intel Xeon)."]}